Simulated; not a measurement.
{"formula": "C12H14N2O8S2", "space_group": "P2_1/c", "property": "electric field gradients and quadrupole couplings", "method": {"name": "r²SCAN+rVV10", "program": "dft", "known_error": "In our tests on 74 crystals, 83 quadrupole couplings of various elements lay typically 10% from the measured ones, and within 25% four times in five, though small ones can be far off."}, "notes": ["The gradients are for atoms at rest. Vzz is the tensor's principal value of largest size. A coupling is the size of eQVzz/h, for the isotope's tabulated quadrupole moment Q (Stone, IAEA, INDC(NDS)-0833, 2021). A site's number counts its element's sites in the structure's order.", "Our tests had no ²H, and no ¹⁴N in a molecule. Where water or a CH₃, NH₃ or NH₄ group turns, a measured coupling is an average, and can be far smaller.", "The remaining notes are on the crystal's structure and ground state.", "In a crystal of molecules, the gap in r²SCAN+rVV10 was typically 35 to 45% narrower than by G₀W₀ in our tests."], "caution": "Some of these results are doubtful; see the notes after them.", "structure": {"cell": {"a": 8.582, "b": 8.328, "c": 10.051, "beta": 90.04}, "sites": [["C", "4e", -0.0067, 0.0494, 0.0635], ["C", "4e", 0.2383, -0.0268, 0.797], ["C", "4e", 0.254, 0.6699, 0.4984], ["C", "4e", 0.3941, 0.5543, 0.2724], ["C", "4e", 0.4092, 0.7015, 0.4769], ["C", "4e", 0.481, 0.6426, 0.3632], ["H", "4e", 0.039, 0.5156, 0.6484], ["H", "4e", 0.0546, 0.1634, 0.0541], ["H", "4e", 0.1642, 0.0413, 0.7308], ["H", "4e", 0.1903, 0.7115, 0.5846], ["H", "4e", 0.3962, 0.1644, 0.1533], ["H", "4e", 0.4458, -0.0044, 0.6833], ["H", "4e", 0.4746, 0.7286, 1.0481], ["O", "4e", 0.0787, 0.2071, 0.3258], ["O", "4e", 0.0459, 0.5461, 0.9508], ["O", "4e", 0.269, 0.1367, 0.4959], ["O", "4e", 0.2467, -0.0282, 0.2946], ["N", "4e", 0.1719, 0.5832, 0.4093], ["S", "4e", 0.1731, 0.0825, 0.3862]], "relaxed_in": "r²SCAN+rVV10", "starting_structure": "a measured one from the Crystallography Open Database"}, "values": {"sites": {"C1": {"Vzz_1e21_V_per_m2": 4.11, "asymmetry": 0.47}, "C2": {"Vzz_1e21_V_per_m2": -3.79, "asymmetry": 0.63}, "C3": {"Vzz_1e21_V_per_m2": -3.56, "asymmetry": 0.64}, "C4": {"Vzz_1e21_V_per_m2": 3.17, "asymmetry": 0.18}, "C5": {"Vzz_1e21_V_per_m2": 3.21, "asymmetry": 0.19}, "C6": {"Vzz_1e21_V_per_m2": 4.52, "asymmetry": 0.08}, "H1": {"Vzz_1e21_V_per_m2": 2.67, "asymmetry": 0.12, "isotope": "2H", "quadrupole_coupling_size_MHz": 0.185, "highest_NQR_line_MHz": 0.144}, "H2": {"Vzz_1e21_V_per_m2": 2.63, "asymmetry": 0.08, "isotope": "2H", "quadrupole_coupling_size_MHz": 0.182, "highest_NQR_line_MHz": 0.14}, "H3": {"Vzz_1e21_V_per_m2": 2.73, "asymmetry": 0.1, "isotope": "2H", "quadrupole_coupling_size_MHz": 0.189, "highest_NQR_line_MHz": 0.146}, "H4": {"Vzz_1e21_V_per_m2": 2.74, "asymmetry": 0.11, "isotope": "2H", "quadrupole_coupling_size_MHz": 0.189, "highest_NQR_line_MHz": 0.147}, "H5": {"Vzz_1e21_V_per_m2": 2.8, "asymmetry": 0.02, "isotope": "2H", "quadrupole_coupling_size_MHz": 0.194, "highest_NQR_line_MHz": 0.146}, "H6": {"Vzz_1e21_V_per_m2": 2.83, "asymmetry": 0.04, "isotope": "2H", "quadrupole_coupling_size_MHz": 0.195, "highest_NQR_line_MHz": 0.148}, "H7": {"Vzz_1e21_V_per_m2": 2.88, "asymmetry": 0.04, "isotope": "2H", "quadrupole_coupling_size_MHz": 0.199, "highest_NQR_line_MHz": 0.152}, "O1": {"Vzz_1e21_V_per_m2": 12.6, "asymmetry": 0.31, "isotope": "17O", "quadrupole_coupling_size_MHz": 7.78, "highest_NQR_line_MHz": 2.29}, "O2": {"Vzz_1e21_V_per_m2": 26.9, "asymmetry": 0.91, "isotope": "17O", "quadrupole_coupling_size_MHz": 16.7, "highest_NQR_line_MHz": 4.47}, "O3": {"Vzz_1e21_V_per_m2": 12.4, "asymmetry": 0.31, "isotope": "17O", "quadrupole_coupling_size_MHz": 7.67, "highest_NQR_line_MHz": 2.26}, "O4": {"Vzz_1e21_V_per_m2": 12.2, "asymmetry": 0.43, "isotope": "17O", "quadrupole_coupling_size_MHz": 7.52, "highest_NQR_line_MHz": 2.18}, "N": {"Vzz_1e21_V_per_m2": -2.05, "asymmetry": 0.1, "Vzz_axis": "at 88° to its shortest bond (to C)", "isotope": "14N", "quadrupole_coupling_size_MHz": 1.01, "highest_NQR_line_MHz": 0.786}, "S": {"Vzz_1e21_V_per_m2": 7.77, "asymmetry": 0.04, "isotope": "33S", "quadrupole_coupling_size_MHz": 13.0, "highest_NQR_line_MHz": 6.52}}}, "ground_state": {"method": "r²SCAN+rVV10", "program": "dft", "energy_above_hull_meV_per_atom": 301, "magnetic_order": "none"}, "notes_on_the_results": {"notes": ["Among the atoms of N, Vzz lies along 2 different directions.", "By Löwdin's projections, N's p orbital along the axis of Vzz holds 1.36 electrons, and the two across it 1.21 each on average. These counts move charge from anions to cations, so they compare only between sites with like neighbours, and to about 0.03 electron. In our tests an imbalance of under 0.2 electron followed the gradient poorly.", "Where the asymmetry is near 1, Vzz's sign and axis say little.", "The remaining notes are on the crystal's structure and ground state.", "The crystal's relaxation moved far from the starting structure.", "Its volume ends 7% smaller and its cell's b ends 14% shorter than in the measured structure from which it began. The calculation leaves out thermal and zero-point expansion."]}, "run_times": {"this_property": ["r²SCAN+rVV10 single point with electric field gradients (76 atoms, 60 k-points): 35 s on 16 vCPUs (Intel Xeon).", "r²SCAN+rVV10 single point (76 atoms, 60 k-points): 65 s on 16 vCPUs (Intel Xeon).", "Together these used 27 vCPU-minutes."]}}